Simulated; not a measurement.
{"formula": "C5H11NO5S", "space_group": "P-1", "property": "electric field gradients and quadrupole couplings", "method": {"name": "r²SCAN+rVV10", "program": "dft", "known_error": "In our tests on 74 crystals, 83 quadrupole couplings of various elements lay typically 10% from the measured ones, and within 25% four times in five, though small ones can be far off."}, "notes": ["The gradients are for atoms at rest. Vzz is the tensor's principal value of largest size. A coupling is the size of eQVzz/h, for the isotope's tabulated quadrupole moment Q (Stone, IAEA, INDC(NDS)-0833, 2021). A site's number counts its element's sites in the structure's order.", "Our tests had no ²H, and no ¹⁴N in a molecule. Where water or a CH₃, NH₃ or NH₄ group turns, a measured coupling is an average, and can be far smaller.", "The remaining notes are on the crystal's structure and ground state.", "In a crystal of molecules, the gap in r²SCAN+rVV10 was typically 35 to 45% narrower than by G₀W₀ in our tests."], "caution": "Some of these results are doubtful; see the notes after them.", "values": {"sites": {"C1": {"Vzz_1e21_V_per_m2": 3.82, "asymmetry": 0.34}, "C2": {"Vzz_1e21_V_per_m2": 3.29, "asymmetry": 0.29}, "C3": {"Vzz_1e21_V_per_m2": 3.32, "asymmetry": 0.23}, "C4": {"Vzz_1e21_V_per_m2": 4.15, "asymmetry": 0.11}, "C5": {"Vzz_1e21_V_per_m2": 5.51, "asymmetry": 0.21}, "H1": {"Vzz_1e21_V_per_m2": 2.66, "asymmetry": 0.09, "isotope": "2H", "quadrupole_coupling_size_MHz": 0.184, "highest_NQR_line_MHz": 0.142}, "H2": {"Vzz_1e21_V_per_m2": 3.72, "asymmetry": 0.16, "isotope": "2H", "quadrupole_coupling_size_MHz": 0.257, "highest_NQR_line_MHz": 0.203}, "H3": {"Vzz_1e21_V_per_m2": 2.95, "asymmetry": 0.19, "isotope": "2H", "quadrupole_coupling_size_MHz": 0.204, "highest_NQR_line_MHz": 0.162}, "H4": {"Vzz_1e21_V_per_m2": 2.7, "asymmetry": 0.07, "isotope": "2H", "quadrupole_coupling_size_MHz": 0.187, "highest_NQR_line_MHz": 0.143}, "H5": {"Vzz_1e21_V_per_m2": 2.61, "asymmetry": 0.04, "isotope": "2H", "quadrupole_coupling_size_MHz": 0.18, "highest_NQR_line_MHz": 0.137}, "H6": {"Vzz_1e21_V_per_m2": 2.72, "asymmetry": 0.08, "isotope": "2H", "quadrupole_coupling_size_MHz": 0.188, "highest_NQR_line_MHz": 0.145}, "H7": {"Vzz_1e21_V_per_m2": 2.68, "asymmetry": 0.09, "isotope": "2H", "quadrupole_coupling_size_MHz": 0.185, "highest_NQR_line_MHz": 0.143}, "H8": {"Vzz_1e21_V_per_m2": 2.78, "asymmetry": 0.09, "isotope": "2H", "quadrupole_coupling_size_MHz": 0.192, "highest_NQR_line_MHz": 0.148}, "H9": {"Vzz_1e21_V_per_m2": 2.54, "asymmetry": 0.06, "isotope": "2H", "quadrupole_coupling_size_MHz": 0.175, "highest_NQR_line_MHz": 0.134}, "H10": {"Vzz_1e21_V_per_m2": 2.69, "asymmetry": 0.09, "isotope": "2H", "quadrupole_coupling_size_MHz": 0.186, "highest_NQR_line_MHz": 0.143}, "H11": {"Vzz_1e21_V_per_m2": 2.6, "asymmetry": 0.07, "isotope": "2H", "quadrupole_coupling_size_MHz": 0.18, "highest_NQR_line_MHz": 0.138}, "O1": {"Vzz_1e21_V_per_m2": -16.3, "asymmetry": 0.94, "isotope": "17O", "quadrupole_coupling_size_MHz": 10.1, "highest_NQR_line_MHz": 2.7}, "O2": {"Vzz_1e21_V_per_m2": 12.5, "asymmetry": 0.06, "isotope": "17O", "quadrupole_coupling_size_MHz": 7.74, "highest_NQR_line_MHz": 2.32}, "O3": {"Vzz_1e21_V_per_m2": 11.7, "asymmetry": 0.15, "isotope": "17O", "quadrupole_coupling_size_MHz": 7.22, "highest_NQR_line_MHz": 2.15}, "O4": {"Vzz_1e21_V_per_m2": -18.9, "asymmetry": 0.94, "isotope": "17O", "quadrupole_coupling_size_MHz": 11.7, "highest_NQR_line_MHz": 3.13}, "O5": {"Vzz_1e21_V_per_m2": -16.8, "asymmetry": 0.98, "isotope": "17O", "quadrupole_coupling_size_MHz": 10.4, "highest_NQR_line_MHz": 2.75}, "N": {"Vzz_1e21_V_per_m2": -10.1, "asymmetry": 0.37, "Vzz_axis": "at 69° to the line to its nearest atom, an H", "isotope": "14N", "quadrupole_coupling_size_MHz": 4.99, "highest_NQR_line_MHz": 4.2}, "S": {"Vzz_1e21_V_per_m2": 5.96, "asymmetry": 0.45, "isotope": "33S", "quadrupole_coupling_size_MHz": 10.0, "highest_NQR_line_MHz": 5.17}}}, "structure": {"cell": {"a": 7.241, "b": 7.271, "c": 8.9, "alpha": 68.23, "beta": 90.68, "gamma": 64.94}, "sites": [["C", "2i", -0.0075, -0.0013, 0.2183], ["C", "2i", 0.1467, 0.0917, 0.2015], ["C", "2i", 0.3734, 0.9126, 0.259], ["C", "2i", 0.3998, 0.4042, 0.7856], ["C", "2i", 0.4791, 0.9833, 0.7588], ["H", "2i", 0.0199, 0.9034, 0.1433], ["H", "2i", 0.0899, 0.7071, 0.4034], ["H", "2i", 0.0962, 0.1483, 0.4185], ["H", "2i", 0.1644, 0.8619, 0.8281], ["H", "2i", 0.1198, 0.2029, 0.0715], ["H", "2i", 0.2642, 0.3731, 0.7927], ["H", "2i", 0.3191, 0.1097, 0.7028], ["H", "2i", 0.3997, 0.4864, 0.8659], ["H", "2i", 0.3993, 0.7989, 0.3889], ["H", "2i", 0.3883, 0.5133, 0.6579], ["H", "2i", 0.4914, 0.8847, 0.8891], ["O", "2i", 0.0086, 0.8619, 0.3861], ["O", "2i", 0.2276, 0.4315, 0.4084], ["O", "2i", 0.209, 0.5003, 0.1123], ["O", "2i", 0.4095, 0.7969, 0.1567], ["O", "2i", 0.4795, 0.1578, 0.3314], ["N", "2i", 0.103, 0.228, 0.2976], ["S", "2i", 0.247, 0.3509, 0.2814]], "relaxed_in": "r²SCAN+rVV10", "starting_structure": "a measured one from the Crystallography Open Database"}, "ground_state": {"method": "r²SCAN+rVV10", "program": "dft", "energy_above_hull_meV_per_atom": 253, "magnetic_order": "none"}, "notes_on_the_results": {"notes": ["By Löwdin's projections, N's p orbital along the axis of Vzz holds 1.75 electrons, and the two across it 1.24 each on average. These counts move charge from anions to cations, so they compare only between sites with like neighbours, and to about 0.03 electron. In our tests such counts followed large changes of a gradient, but not always those of about 10%.", "Where the asymmetry is near 1, Vzz's sign and axis say little.", "The remaining notes are on the crystal's structure and ground state.", "Another structure of this formula, in space group P2_12_12_1, made of separate C₅H₁₀ON and HSO₄ groups, lies 106 meV per atom below the crystal."]}, "run_times": {"this_property": ["r²SCAN+rVV10 single point with electric field gradients (46 atoms, 100 k-points): 16 s on 16 vCPUs (AMD EPYC).", "r²SCAN+rVV10 single point (46 atoms, 100 k-points): 31 s on 16 vCPUs (AMD EPYC).", "Together these used 13 vCPU-minutes."]}}